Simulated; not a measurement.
{"material": "amorphous SiO₂/largely crystalline HfO₂ with an oxide layer of 75% Y and 25% Lu", "family": "dipole layers between amorphous silica and largely crystalline hafnia", "design": {"dopant": "Y", "codopant": "Lu", "share": 25}, "added_cations_1e14_per_cm2": {"Lu": 1.81, "Y": 5.44}, "method": "Learned potentials made this structure. NEP89 quenched the two films, and PET-MAD relaxed them, and then, with every mass set to 25 u, melted the middle of the stack at 5000 K, held it at 3200 K for 4.5 ps, cooled it to 1400 K in 9 ps and then to 100 K, and relaxed it. r²SCAN at 500 eV (PAW, Γ point, dipole correction) then relaxed it for up to 12 steps, towards 0.12 eV/Å. Atoms tagged 0 stayed where the potentials put them, and those tagged 2 moved as one body. The undoped stacks' and crystalline oxides' values were calculated beforehand in the DFT code, with the same PAW files. A threshold shift is the vacuum step of a blank, which is the same stack with a layer of HfO₂, less this stack's.", "check_against_measurements": "This method missed its check: for six elements, differences between mean shifts were 0.32 V off, where 0.25 was allowed and predicting no change gives 0.44. That supports a large change's direction, and not its size. The other quantities are unchecked. No measured shift was compared for Lu. Measured with Y alone, in other stacks: −0.14 V for 0.1 nm of its oxide, and −0.22 V for 0.7 nm (Zheng et al., IEEE Transactions on Electron Devices, 2022).", "limits": "There is no silicon channel, gate metal or fixed charge, and the layer was put at the interface by hand. The potentials have no explicit long-range electrostatics. PET-MAD's energies favour large dipoles more than r²SCAN's do, so it probably exaggerates differences between layers. The slab's free faces can set its gap. The melt's height is fixed by an assumed volume for each oxide, which the added thickness mostly repeats.", "note": "This is one small glass. Its step scatters from glass to glass by 0.6 to 1.2 V, depending on the layer, so only the mean of many is a prediction. A state's shares are as the DFT code divides it among the atoms, and another division would give other shares.", "zero_of_the_shifts": "The blank only adds HfO₂ to HfO₂, which should shift nothing, yet its vacuum step lies 0.26 ± 0.05 V from that of the stack with no layer, for an unknown cause. So the zero of these shifts is unsure by about that much, and those from the blank were mostly more negative than the measured ones.", "threshold_shift_of_all_cells_V": {"mean": -0.288, "standard_error": 0.077, "cells": 128, "mean_from_the_stack_with_no_layer": -0.024}, "r2SCAN": {"vacuum_step_hafnia_less_silica_eV": -0.496, "slab_gap_eV": 3.993, "highest_filled_state_shares": {"O": 0.94, "Si": 0.0, "Hf": 0.02, "Y": 0.03, "Lu": 0.0}, "lowest_empty_state_shares": {"O": 0.4, "Si": 0.01, "Hf": 0.59, "Y": 0.0, "Lu": 0.0}, "threshold_shift_V": -0.388, "largest_force_left_eV_per_angstrom": 0.115, "dopants": {"Lu": {"effective_coordination_number": 4.23, "oxygen_bond_angstrom": 2.132, "share_of_its_oxygens_on_Si": 0.25, "share_of_its_oxygens_on_Hf": 0.25}, "Y": {"effective_coordination_number": 5.18, "oxygen_bond_angstrom": 2.249, "share_of_its_oxygens_on_Si": 0.14, "share_of_its_oxygens_on_Hf": 0.68}}, "Si_O_Si_bridges": 46, "oxygens_on_one_Si": 4, "O_O_bonds": 0}, "structure_from_the_learned_potentials": {"cell_angstrom": [10.5, 10.5, 29.0], "elements": "O Si O O O O Si O O O Si O O Si O O Si Si Si O O Si O O O Si Si O Si O O O Si O O Si Si O O Si O Si O Si O O O O Si Si O O Si O O Si O O Si O O O O O O O Si O O O Si O O O Hf O O O O O Hf O O Hf O O Hf O O O Hf O O O Hf O O O Hf O Hf O O O O O O O O O O O Hf O O Hf Hf Hf O O Hf O O Hf Hf Hf Hf Hf Hf Hf O O O Hf Hf Hf O O O O O O Hf O O O O Y O O O O Y O Y O O Lu Lu O Y Y O Y", "tags": "01001000101100110111010010110011010010011000100000010010000101110110111111221222111211221221211221211122211212222211212222212122211111112111121211111111111111111111", "positions_angstrom": [[7.891, 5.193, 6.319], [9.328, 1.725, 10.344], [6.822, 0.282, 8.049], [1.609, 0.13, 7.999], [1.754, 1.388, 10.311], [0.536, 1.276, 5.878], [8.693, 3.921, 6.983], [8.406, 7.182, 8.02], [5.272, 8.878, 11.933], [0.491, 7.145, 7.912], [8.947, 4.631, 10.079], [7.795, 1.746, 9.867], [2.058, 3.404, 5.369], [9.74, 7.282, 8.959], [9.758, 6.026, 10.064], [7.013, 8.912, 9.911], [4.563, 2.6, 8.258], [4.099, 9.185, 10.799], [3.362, 5.444, 11.702], [7.44, 4.725, 10.723], [5.439, 8.671, 7.752], [9.541, 9.324, 11.446], [3.94, 5.146, 5.23], [1.858, 6.798, 5.64], [3.063, 5.56, 10.071], [4.308, 0.776, 5.929], [6.223, 5.838, 10.811], [3.808, 7.943, 9.838], [6.03, 9.64, 8.902], [7.02, 7.79, 5.846], [10.473, 8.672, 12.52], [3.741, 1.348, 12.019], [7.302, 1.797, 8.315], [9.693, 8.598, 9.957], [4.41, 7.724, 5.484], [0.564, 7.515, 6.316], [6.795, 8.548, 11.469], [9.622, 7.086, 5.688], [4.414, 2.258, 5.18], [2.303, 0.712, 11.699], [9.646, 0.463, 11.274], [1.221, 1.483, 8.802], [6.127, 2.892, 8.355], [3.434, 6.524, 5.966], [2.927, 1.876, 15.372], [3.928, 3.719, 7.303], [5.436, 10.142, 5.572], [4.317, 1.161, 7.52], [8.194, 6.815, 6.44], [3.628, 3.622, 5.714], [8.135, 2.38, 7.031], [2.634, 6.477, 12.646], [0.884, 2.815, 6.298], [3.536, 6.479, 7.576], [10.116, 1.579, 8.964], [1.424, 10.497, 6.377], [8.848, 4.271, 8.544], [2.868, 0.084, 5.641], [5.616, 8.594, 6.135], [9.471, 3.292, 10.976], [0.703, 9.109, 6.059], [7.89, 1.781, 13.915], [3.165, 3.859, 12.006], [4.827, 10.261, 9.81], [10.112, 3.799, 6.21], [4.072, 2.712, 9.79], [3.974, 6.5, 9.124], [1.507, 2.741, 7.814], [5.014, 5.625, 11.83], [7.108, 6.987, 11.541], [4.26, 2.766, 11.44], [5.573, 6.095, 9.343], [1.366, 9.568, 15.304], [3.124, 8.524, 19.979], [10.13, 0.509, 22.29], [8.383, 9.893, 22.004], [0.311, 2.872, 14.773], [6.631, 9.571, 23.815], [8.382, 7.169, 21.811], [8.378, 1.92, 21.804], [10.119, 4.609, 18.603], [8.129, 3.475, 18.636], [0.62, 6.307, 14.951], [4.88, 8.424, 23.392], [10.211, 0.675, 20.213], [2.998, 3.21, 19.898], [1.379, 8.425, 23.396], [1.379, 4.647, 22.006], [4.638, 0.968, 18.02], [4.88, 9.894, 22.001], [8.379, 3.17, 23.39], [5.165, 3.537, 18.635], [8.381, 4.644, 22.004], [10.018, 8.355, 19.204], [8.377, 7.309, 19.675], [3.131, 1.878, 23.76], [3.135, 7.129, 23.768], [8.309, 6.148, 17.987], [6.63, 5.758, 22.295], [3.095, 0.678, 20.139], [1.226, 1.052, 14.866], [1.727, 8.493, 17.892], [4.878, 4.646, 22.005], [6.627, 7.13, 23.763], [6.629, 1.878, 23.758], [1.384, 5.851, 18.259], [10.176, 3.117, 19.938], [4.876, 7.171, 21.808], [6.522, 0.229, 16.174], [4.878, 1.92, 21.804], [10.126, 1.877, 23.763], [1.379, 9.895, 22.003], [3.13, 0.509, 22.289], [1.377, 7.173, 21.814], [4.806, 8.89, 18.061], [8.567, 1.75, 19.679], [8.381, 8.423, 23.394], [3.164, 4.719, 18.526], [3.129, 9.571, 23.816], [1.376, 1.922, 21.806], [4.878, 3.17, 23.39], [10.132, 9.57, 23.819], [10.127, 7.128, 23.772], [1.362, 7.388, 19.574], [10.129, 5.76, 22.298], [1.321, 1.965, 19.564], [1.378, 3.173, 23.392], [6.632, 0.507, 22.288], [3.129, 5.761, 22.297], [6.421, 10.242, 18.089], [10.082, 5.974, 20.17], [1.29, 3.424, 18.019], [6.54, 1.003, 20.0], [6.646, 4.834, 18.071], [4.935, 7.42, 19.603], [4.666, 2.026, 19.778], [6.629, 4.319, 23.818], [6.637, 6.005, 20.137], [6.851, 8.58, 19.392], [1.462, 0.638, 18.028], [9.839, 4.568, 16.608], [10.129, 4.318, 23.82], [3.052, 9.858, 18.463], [3.128, 4.319, 23.82], [8.005, 9.295, 12.242], [5.714, 3.003, 12.012], [9.734, 0.706, 15.74], [10.356, 9.576, 17.202], [1.297, 0.815, 12.904], [8.285, 4.699, 14.197], [3.492, 4.281, 16.593], [8.884, 8.407, 15.797], [4.754, 2.508, 16.282], [4.901, 6.059, 18.147], [1.437, 4.349, 15.742], [2.698, 9.625, 11.457], [8.388, 0.381, 18.22], [9.103, 6.252, 15.487], [7.601, 3.406, 12.721], [3.197, 6.037, 20.144], [1.452, 7.926, 13.837], [8.746, 2.869, 15.637], [6.615, 3.844, 16.361], [8.074, 10.204, 14.745]]}, "structure_after_r2SCAN": {"cell_angstrom": [10.5, 10.5, 29.0], "elements": "O Si O O O O Si O O O Si O O Si O O Si Si Si O O Si O O O Si Si O Si O O O Si O O Si Si O O Si O Si O Si O O O O Si Si O O Si O O Si O O Si O O O O O O O Si O O O Si O O O Hf O O O O O Hf O O Hf O O Hf O O O Hf O O O Hf O O O Hf O Hf O O O O O O O O O O O Hf O O Hf Hf Hf O O Hf O O Hf Hf Hf Hf Hf Hf Hf O O O Hf Hf Hf O O O O O O Hf O O O O Y O O O O Y O Y O O Lu Lu O Y Y O Y", "tags": "01001000101100110111010010110011010010011000100000010010000101110110111111221222111211221221211221211122211212222211212222212122211111112111121211111111111111111111", "positions_angstrom": [[7.891, 5.193, 6.319], [9.357, 1.713, 10.306], [6.822, 0.282, 8.049], [1.609, 0.13, 7.999], [1.694, 1.359, 10.331], [0.536, 1.276, 5.878], [8.693, 3.921, 6.983], [8.406, 7.182, 8.02], [5.242, 8.818, 11.9], [0.491, 7.145, 7.912], [8.989, 4.616, 10.079], [7.813, 1.766, 9.86], [2.058, 3.404, 5.369], [9.74, 7.282, 8.959], [9.77, 6.029, 10.064], [7.008, 8.882, 9.885], [4.563, 2.6, 8.258], [4.084, 9.127, 10.761], [3.412, 5.312, 11.656], [7.481, 4.67, 10.71], [5.439, 8.671, 7.752], [9.506, 9.315, 11.392], [3.94, 5.146, 5.23], [1.858, 6.798, 5.64], [3.106, 5.454, 10.032], [4.308, 0.776, 5.929], [6.251, 5.758, 10.776], [3.844, 7.864, 9.819], [6.03, 9.64, 8.902], [7.02, 7.79, 5.846], [10.38, 8.628, 12.483], [3.722, 1.216, 11.957], [7.302, 1.797, 8.315], [9.688, 8.616, 9.903], [4.41, 7.724, 5.484], [0.564, 7.515, 6.316], [6.762, 8.505, 11.434], [9.622, 7.086, 5.688], [4.414, 2.258, 5.18], [2.267, 0.603, 11.681], [9.641, 0.439, 11.223], [1.221, 1.483, 8.802], [6.127, 2.892, 8.355], [3.434, 6.524, 5.966], [3.394, 1.045, 15.095], [3.928, 3.719, 7.303], [5.436, 10.142, 5.572], [4.317, 1.161, 7.52], [8.194, 6.815, 6.44], [3.628, 3.622, 5.714], [8.135, 2.38, 7.031], [2.701, 6.353, 12.588], [0.884, 2.815, 6.298], [3.536, 6.479, 7.576], [10.108, 1.561, 8.907], [1.424, 10.497, 6.377], [8.848, 4.271, 8.544], [2.868, 0.084, 5.641], [5.616, 8.594, 6.135], [9.547, 3.27, 10.932], [0.703, 9.109, 6.059], [8.094, 1.566, 13.719], [3.177, 3.744, 11.998], [4.808, 10.227, 9.794], [10.112, 3.799, 6.21], [4.037, 2.654, 9.77], [4.004, 6.427, 9.111], [1.507, 2.741, 7.814], [5.057, 5.48, 11.788], [7.088, 6.947, 11.489], [4.248, 2.639, 11.414], [5.601, 6.011, 9.304], [1.415, 9.245, 15.183], [3.33, 7.947, 19.617], [10.327, -0.1, 21.945], [8.58, 9.284, 21.658], [0.706, 2.623, 14.752], [6.828, 8.962, 23.469], [8.578, 6.56, 21.466], [8.575, 1.31, 21.458], [10.371, 4.011, 18.34], [8.415, 2.928, 18.211], [0.628, 6.17, 14.763], [5.077, 7.814, 23.047], [10.411, 0.079, 19.831], [3.215, 2.631, 19.589], [1.576, 7.816, 23.05], [1.576, 4.037, 21.66], [4.815, 0.378, 17.736], [5.076, 9.285, 21.655], [8.576, 2.561, 23.044], [5.384, 2.948, 18.289], [8.577, 4.035, 21.658], [10.189, 7.782, 18.924], [8.526, 6.781, 19.348], [3.328, 1.269, 23.414], [3.331, 6.52, 23.423], [8.288, 5.796, 17.579], [6.827, 5.149, 21.949], [3.28, 0.087, 19.802], [1.489, 0.753, 14.913], [1.859, 7.993, 17.591], [5.074, 4.037, 21.659], [6.824, 6.521, 23.417], [6.826, 1.269, 23.412], [1.657, 5.319, 17.855], [10.356, 2.529, 19.69], [5.073, 6.562, 21.463], [6.668, -0.048, 15.933], [5.074, 1.311, 21.458], [10.323, 1.268, 23.417], [1.576, 9.286, 21.657], [3.326, -0.1, 21.943], [1.573, 6.564, 21.468], [5.009, 8.317, 17.697], [8.77, 1.191, 19.347], [8.578, 7.814, 23.049], [3.403, 4.123, 18.2], [3.325, 8.962, 23.47], [1.573, 1.313, 21.46], [5.075, 2.561, 23.044], [10.328, 8.96, 23.473], [10.324, 6.518, 23.426], [1.565, 6.821, 19.22], [10.326, 5.151, 21.952], [1.526, 1.402, 19.266], [1.575, 2.564, 23.046], [6.828, -0.102, 21.942], [3.325, 5.152, 21.951], [6.594, 9.7, 17.792], [10.284, 5.401, 19.806], [1.471, 2.89, 17.789], [6.736, 0.448, 19.649], [6.835, 4.308, 17.749], [5.115, 6.853, 19.274], [4.85, 1.45, 19.453], [6.826, 3.71, 23.472], [6.844, 5.391, 19.8], [6.98, 8.033, 19.167], [1.716, 0.176, 17.647], [10.03, 4.319, 16.39], [10.326, 3.709, 23.474], [3.254, 9.303, 18.1], [3.325, 3.71, 23.474], [7.973, 9.272, 12.174], [5.713, 2.844, 11.948], [9.886, 0.476, 15.65], [10.474, 9.186, 17.042], [1.306, 0.609, 12.918], [8.449, 4.507, 14.013], [3.623, 3.702, 16.259], [8.94, 8.17, 15.65], [5.064, 1.901, 15.994], [5.085, 5.491, 17.818], [1.612, 4.337, 15.521], [2.647, 9.53, 11.348], [8.556, -0.239, 17.956], [9.123, 6.01, 15.386], [7.633, 3.228, 12.633], [3.385, 5.455, 19.808], [1.434, 7.771, 13.659], [9.038, 2.581, 15.432], [6.828, 3.4, 16.02], [8.293, 9.977, 14.567]]}, "run_times": ["melt and quench of 2 cells with the learned potential PET-MAD, 64 runs (164 atoms): 2,551 to 5,134 s each on 4 vCPUs (AMD EPYC, Intel Xeon).", "r²SCAN relaxation, 128 runs (164 atoms): 140 to 786 s each on 16 vCPUs (AMD EPYC, Intel Xeon).", "HSE06 single point, 4 runs (164 atoms): 558 to 772 s each on 16 vCPUs (AMD EPYC)."]}